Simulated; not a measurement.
{"subject": "Diffusion of Sn along the coincidence interface of Ru(0001) with O-terminated α-quartz SiO2(0001)", "series": ["Solutes and the host's own atoms diffusing along the coincidence interface of Ru(0001) with O-terminated α-quartz SiO2(0001), in which the moving element changes", "Diffusion of Sn along interfaces of Ru (hcp), in which the liner or cap changes"], "method": "Plane-wave PAW r²SCAN, at a cutoff of 540 eV, with no spin–orbit coupling, zero-point energy, tunnelling or entropy. The periodic cell has 159 sites and one defect, 9.8 Å from its images. Its size is fixed, as are the atoms at its second interface, 14.3 Å away through the Ru and 11.1 Å on the other side. The perfect crystal's cell has 96 sites, and meshes that are about as dense. A learned potential proposed the defect's forms and the hops between them, some of several atoms at once, from 4.5 Å into the Ru, where heights are negative, to 1.0 Å beyond the interface. The guest wasn't tried on the sites of the SiO2 or inside that, where it may lie lower. An optimiser of ours then relaxed on r²SCAN's forces the forms that might be lowest, and the forms and saddles of the lowest routes, aiming at 0.03 eV/Å, on 6 k-points and with a Gaussian smearing of 0.25 eV. Those runs had no spin. It passed by those of the host's hops that the potential, corrected by the case's DFT results, put about 0.3 eV or more under their route's top. For some lesser hop it found only a path that stays under the route's top, and no saddle. Hops in which atoms pass from site to site in a ring round the cell were left out. Each relaxed hop was traced from end to end, in steps that move no atom by more than about 1 Å, so a short one may have no points but its ends and its top. No frequencies were calculated. Each energy is a single point on 31 k-points, with a search for lower electronic states, extrapolated from a smearing of 0.15 eV. There the program solves a few k-points and interpolates to the rest, and the search's trials take a coarser mesh. The other methods are such single points on r²SCAN's deciding structures, on 31 k-points, scaled to their own volume of Ru: PBEsol (510 eV, lengths × 0.9954) and RPBE (510 eV, lengths × 1.0116). Lengths, charges and moments are r²SCAN's. A route is a chain of hops that carries Sn on without end, at least partly along the named direction, and its migration barrier is its highest point over that defect's lowest form. A guest and its vacancy or extra atom travel together, within about half the cell's width, so routes on which they part are left out. Each activation energy counts from the lowest state in its own cell, so where the interface binds the mover it can have a higher one than the crystal and still carry more. An activation energy adds the cost of forming that defect from the lowest state of Sn in the same cell, with the host's atoms taken from or given to the perfect crystal.", "known_errors": "In random cases without a gap, a second search, twice as hard and on another potential, changed the easiest direction's value by 0.03 eV on average (2% of the mean value), and by over 0.1 eV in 4 of 32, and the other direction's by 0.02 eV on average (1% of the mean value), and by over 0.1 eV in 3 of 32. In tests, mostly of metals' grain boundaries, a new search in a cell of about twice the area changed the easiest direction's value by 0.15 eV on average (8% of the mean value), and by over 0.1 eV in 7 of 12, and the other direction's by 0.13 eV on average (6% of the mean value), and by over 0.1 eV in 3 of 11. One ordered boundary or interface at 0 K isn't a real one, which is more disordered and has many routes.", "lab_check": "This sort missed its lab check, of activation energies along wires' interfaces. Differences between liners or caps were off by 0.39 eV, or 128% of their measured size. Real liners and caps are often amorphous, and ours are crystals.", "clean_interface": {"method": "r²SCAN", "surface_cells_of_wire_and_partner": [13, 4], "angle_between_their_shortest_lattice_vectors_deg": 13.9, "wire_strain_percent": 0, "partner_principal_strains_percent": [-0.9, -0.9], "wire_thickness_A": 14.3, "partner_thickness_A": 11.2, "wire_atoms_in_a_full_layer": 13, "wire_atoms_added_at_the_interface": 0, "wires_outer_layers": [{"atoms": 13, "spacing_from_the_partners_first_layer_A": 1.63}], "pairs_across_the_interface": {"Ru-O": {"shortest_A": 1.97, "within_2.54_A": {"pairs_per_nm2": 19.4, "mean_A": 2.16}}, "Ru-Si": {"shortest_A": 2.73, "within_3.08_A": {"pairs_per_nm2": 4.9, "mean_A": 2.97}}}, "work_of_parting_one_layer_within_the_wire_J_m2": 5.56, "found_by": "learned potentials' searches over translations and the number of the wire's atoms, with the lowest forms relaxed in r²SCAN. The orientation and termination were chosen, and the interface was kept sharp."}, "doubts": ["Some of these results are doubtful; see the notes after them."], "in_the_perfect_crystal": [{"defect": "Sn on a site", "searched": {"PET-MAD": {"starts": 5, "forms": 1}, "r²SCAN": {"forms": 1}}, "forms": [{"form": "A", "Sn": {"neighbours_A": {"Ru": [2.72, 2.72, 2.72, 2.72, 2.72, 2.72, 2.76, 2.76, 2.76, 2.76, 2.76, 2.77]}, "next_atom_beyond_those_A": 3.78, "Voronoi_volume_A3": 14.5, "from_the_nearest_Ru_site_A": 0.0, "Bader_charge_e": 0.64}, "over_the_lowest_form_eV": {"r²SCAN": 0.0}}], "lowest_form_over_the_lowest_state_of_Sn_here_eV": {"r²SCAN": 0.0, "PBEsol": 0.0, "RPBE": 0.0}}, {"defect": "Sn in place of Ru, with one Ru vacancy", "searched": {"PET-MAD": {"starts": 40, "forms": 8, "paths": 30}, "r²SCAN": {"forms": 3, "paths": 3, "further_tops_looked_at": 3}}, "forms": [{"form": "A", "Sn": {"neighbours_A": {"Ru": [2.66, 2.66, 2.69, 2.69, 2.76, 2.76, 2.77, 2.82, 2.82, 2.83, 2.83]}, "next_atom_beyond_those_A": 3.67, "Voronoi_volume_A3": 16.1, "from_the_nearest_Ru_site_A": 0.16, "Bader_charge_e": 0.61}, "emptiest_Ru_site_before_it_was_emptied": {"neighbours_A": {"Ru": [2.64, 2.64, 2.64, 2.64, 2.64, 2.64, 2.7, 2.7, 2.7, 2.7, 2.7, 2.7]}, "next_atom_beyond_those_A": 3.78, "Voronoi_volume_A3": 13.5}, "nearest_atom_to_that_site_now_A": 2.48, "Sn_to_that_A": 2.48, "over_the_lowest_form_eV": {"r²SCAN": 0.0}}, {"form": "B", "Sn": {"neighbours_A": {"Ru": [2.68, 2.68, 2.7, 2.71, 2.71, 2.73, 2.77, 2.77, 2.81, 2.82, 2.9]}, "next_atom_beyond_those_A": 3.67, "Voronoi_volume_A3": 16.0, "from_the_nearest_Ru_site_A": 0.13, "Bader_charge_e": 0.59}, "emptiest_Ru_site_before_it_was_emptied": {"neighbours_A": {"Ru": [2.64, 2.64, 2.64, 2.64, 2.64, 2.64, 2.7, 2.7, 2.7, 2.7, 2.7, 2.7]}, "next_atom_beyond_those_A": 3.78, "Voronoi_volume_A3": 13.5}, "nearest_atom_to_that_site_now_A": 2.57, "Sn_to_that_A": 2.57, "over_the_lowest_form_eV": {"r²SCAN": 0.1}}], "lowest_form_over_the_lowest_state_of_Sn_here_eV": {"r²SCAN": 2.25, "PBEsol": 2.44, "RPBE": 2.1}, "main_hops": [{"hop": 1, "between_forms": ["B", "B"], "atoms_that_move_A": [["Sn", 2.44]], "Sn_at_the_top": {"neighbours_A": {"Ru": [2.47, 2.51, 2.52, 2.59, 2.9, 2.9, 2.91, 2.91]}, "next_atom_beyond_those_A": 3.49, "Voronoi_volume_A3": 17.8, "Bader_charge_e": 0.67}, "top_over_its_two_ends_eV": {"r²SCAN": [0.96, 0.96]}, "top_over_the_lowest_form_eV": {"r²SCAN": 1.06}}, {"hop": 2, "between_forms": ["B", "one that isn't listed"], "atoms_that_move_A": [["Ru", 2.6]], "Ru_at_the_top": {"neighbours_A": {"Ru": [2.38, 2.44, 2.44, 2.54, 2.79, 2.79, 2.84, 2.84]}, "next_atom_beyond_those_A": 3.42, "Voronoi_volume_A3": 16.8, "Bader_charge_e": 0.08}, "top_over_the_lowest_form_eV": {"r²SCAN": 2.52}}, {"hop": 3, "between_forms": ["B", "B"], "atoms_that_move_A": [["Ru", 2.79]], "Ru_at_the_top": {"neighbours_A": {"Ru": [2.35, 2.48, 2.48, 2.79, 2.79, 2.79, 2.79], "Sn": [2.63]}, "next_atom_beyond_those_A": 3.43, "Voronoi_volume_A3": 16.9, "Bader_charge_e": -0.02}, "top_over_its_two_ends_eV": {"r²SCAN": [2.44, 2.44]}, "top_over_the_lowest_form_eV": {"r²SCAN": 2.53}}], "lowest_route_in_any_direction": {"hops_in_a_repeat": 5, "repeat_A": 2.7, "highest_hop": 3, "migration_barrier_eV": {"r²SCAN": 2.53, "PBEsol": 2.62, "RPBE": 2.34}}}, {"defect": "Sn as an interstitial, or on a site beside an interstitial Ru atom", "not_calculated": "The learned potential put this defect's forms, and any routes that it found, over 1 eV above another's."}], "at_the_interface": [{"defect": "Sn on a site", "searched": {"PET-MAD": {"starts": 42, "forms": 27}, "r²SCAN": {"forms": 4}}, "forms": [{"form": "A", "Sn": {"height_A": -0.6, "neighbours_A": {"Ru": [2.71, 2.73, 2.74, 2.74, 2.77, 2.79, 2.8, 2.84, 2.85], "O": [2.78, 3.03, 3.14, 3.21]}, "next_atom_beyond_those_A": 3.42, "Voronoi_volume_A3": 16.3, "from_the_nearest_Ru_site_A": 0.29, "Bader_charge_e": 0.72}, "over_the_lowest_form_eV": {"r²SCAN": 0.0}}, {"form": "B", "Sn": {"height_A": -0.27, "neighbours_A": {"O": [2.18, 2.2]}, "next_atom_beyond_those_A": 2.74, "Voronoi_volume_A3": 15.4, "from_the_nearest_Ru_site_A": 0.53, "Bader_charge_e": 1.12}, "over_the_lowest_form_eV": {"r²SCAN": 0.04}}, {"form": "C", "Sn": {"height_A": -0.37, "neighbours_A": {"O": [2.13]}, "next_atom_beyond_those_A": 2.7, "Voronoi_volume_A3": 17.0, "from_the_nearest_Ru_site_A": 0.45, "Bader_charge_e": 0.89}, "host_atoms_well_off_their_sites": 2, "over_the_lowest_form_eV": {"r²SCAN": 0.05}}], "lowest_form_over_the_lowest_state_of_Sn_here_eV": {"r²SCAN": 0.03, "PBEsol": 0.0, "RPBE": 0.04}}, {"defect": "Sn in place of Ru, with one Ru vacancy", "searched": {"PET-MAD": {"starts": 292, "forms": 333, "paths": 508}, "r²SCAN": {"forms": 53, "paths": 26, "further_tops_looked_at": 20}}, "forms": [{"form": "A", "Sn": {"height_A": -0.63, "neighbours_A": {"Ru": [2.69, 2.71, 2.73, 2.76, 2.78, 2.79, 2.84, 2.85], "O": [2.84]}, "next_atom_beyond_those_A": 3.17, "Voronoi_volume_A3": 17.4, "from_the_nearest_Ru_site_A": 0.31, "Bader_charge_e": 0.67}, "emptiest_Ru_site_before_it_was_emptied": {"height_A": -0.76, "neighbours_A": {"O": [2.07, 2.13]}, "next_atom_beyond_those_A": 2.55, "Voronoi_volume_A3": 12.5}, "nearest_atom_to_that_site_now_A": 1.71, "Sn_to_that_A": 2.62, "host_atoms_well_off_their_sites": 1, "over_the_lowest_form_eV": {"r²SCAN": 0.0}}, {"form": "B", "Sn": {"height_A": -0.5, "neighbours_A": {"O": [2.04]}, "next_atom_beyond_those_A": 2.71, "Voronoi_volume_A3": 16.2, "from_the_nearest_Ru_site_A": 0.37, "Bader_charge_e": 0.97}, "emptiest_Ru_site_before_it_was_emptied": {"height_A": -0.65, "neighbours_A": {"O": [2.22, 2.22]}, "next_atom_beyond_those_A": 2.55, "Voronoi_volume_A3": 13.4}, "nearest_atom_to_that_site_now_A": 2.3, "Sn_to_that_A": 2.57, "over_the_lowest_form_eV": {"r²SCAN": 0.99}}, {"form": "C", "Sn": {"height_A": -0.57, "neighbours_A": {"O": [2.14]}, "next_atom_beyond_those_A": 2.71, "Voronoi_volume_A3": 15.9, "from_the_nearest_Ru_site_A": 0.27, "Bader_charge_e": 0.92}, "emptiest_Ru_site_before_it_was_emptied": {"height_A": -0.89, "neighbours_A": {"O": [2.02]}, "next_atom_beyond_those_A": 2.53, "Voronoi_volume_A3": 12.7}, "nearest_atom_to_that_site_now_A": 1.86, "Sn_to_that_A": 2.64, "over_the_lowest_form_eV": {"r²SCAN": 1.13}}, {"form": "D", "Sn": {"height_A": -0.59, "neighbours_A": {"O": [2.07]}, "next_atom_beyond_those_A": 2.65, "Voronoi_volume_A3": 15.9, "from_the_nearest_Ru_site_A": 0.31, "Bader_charge_e": 0.99}, "emptiest_Ru_site_before_it_was_emptied": {"height_A": -0.89, "neighbours_A": {"O": [2.02]}, "next_atom_beyond_those_A": 2.53, "Voronoi_volume_A3": 12.7}, "nearest_atom_to_that_site_now_A": 1.8, "Sn_to_that_A": 2.53, "over_the_lowest_form_eV": {"r²SCAN": 1.18}}, {"form": "E", "Sn": {"height_A": -0.6, "neighbours_A": {"O": [1.99]}, "next_atom_beyond_those_A": 2.72, "Voronoi_volume_A3": 15.3, "from_the_nearest_Ru_site_A": 0.29, "Bader_charge_e": 1.03}, "emptiest_Ru_site_before_it_was_emptied": {"height_A": -0.82, "neighbours_A": {"O": [2.35], "Ru": [2.54, 2.57, 2.59, 2.59, 2.65, 2.65, 2.76, 2.78, 2.83]}, "next_atom_beyond_those_A": 3.09, "Voronoi_volume_A3": 14.6}, "nearest_atom_to_that_site_now_A": 2.52, "Sn_to_that_A": 2.52, "over_the_lowest_form_eV": {"r²SCAN": 1.32}}], "lowest_form_over_the_lowest_state_of_Sn_here_eV": {"r²SCAN": 0.0, "PBEsol": 0.0, "RPBE": 0.0}, "main_hops": [{"hop": 1, "between_forms": ["C", "E"], "atoms_that_move_A": [["Sn", 2.57]], "Sn_at_the_top": {"height_A": -0.49, "neighbours_A": {"O": [1.96]}, "next_atom_beyond_those_A": 2.49, "Voronoi_volume_A3": 18.2, "Bader_charge_e": 1.12}, "top_over_its_two_ends_eV": {"r²SCAN": [1.05, 0.86]}, "top_over_the_lowest_form_eV": {"r²SCAN": 2.18}}, {"hop": 2, "between_forms": ["one that isn't listed", "one that isn't listed"], "atoms_that_move_A": [["Ru", 3.0]], "Ru_at_the_top": {"height_A": -0.83, "neighbours_A": {"O": [2.02], "Ru": [2.33, 2.38]}, "next_atom_beyond_those_A": 2.7, "Voronoi_volume_A3": 17.1, "Bader_charge_e": 0.31, "moment_muB": 1.14}, "top_over_the_lowest_form_eV": {"r²SCAN": 2.97}}, {"hop": 3, "between_forms": ["B", "D"], "atoms_that_move_A": [["Ru", 2.85]], "Ru_at_the_top": {"height_A": -0.44, "neighbours_A": {"O": [2.09, 2.25], "Ru": [2.3, 2.55], "Sn": [2.64]}, "next_atom_beyond_those_A": 3.06, "Voronoi_volume_A3": 15.1, "Bader_charge_e": 0.51, "moment_muB": 0.84}, "top_over_its_two_ends_eV": {"r²SCAN": [2.06, 1.86]}, "top_over_the_lowest_form_eV": {"r²SCAN": 3.05}}, {"hop": 4, "between_forms": ["one that isn't listed", "one that isn't listed"], "atoms_that_move_A": [["Ru", 2.87]], "Ru_at_the_top": {"height_A": -0.88, "neighbours_A": {"O": [2.18], "Ru": [2.32, 2.43, 2.78], "Sn": [2.6]}, "next_atom_beyond_those_A": 2.86, "Voronoi_volume_A3": 16.9, "Bader_charge_e": 0.19}, "top_over_the_lowest_form_eV": {"r²SCAN": 3.06}}], "lowest_route_along_[2-1-10]": {"hops_in_a_repeat": 21, "repeat_A": {"[2-1-10]": 9.47, "[01-10]": 2.34}, "highest_hop": 4, "migration_barrier_eV": {"r²SCAN": 3.06, "PBEsol": 3.41, "RPBE": 2.92}}, "lowest_route_along_[01-10]": {"hops_in_a_repeat": 21, "repeat_A": {"[2-1-10]": 9.47, "[01-10]": 2.34}, "highest_hop": 4, "migration_barrier_eV": {"r²SCAN": 3.06, "PBEsol": 3.41, "RPBE": 2.92}}}, {"defect": "Sn as an interstitial, or on a site beside an interstitial Ru atom", "searched": {"PET-MAD": {"starts": 312, "forms": 136, "paths": 460}, "r²SCAN": {"forms": 18, "paths": 7, "further_tops_looked_at": 2}}, "forms": [{"form": "A", "Sn": {"height_A": -0.4, "neighbours_A": {"O": [2.45, 2.86], "Ru": [2.71, 2.77, 2.79, 2.83, 2.84, 2.86, 2.91, 2.97, 3.03]}, "next_atom_beyond_those_A": 3.3, "Voronoi_volume_A3": 17.0, "from_the_nearest_Ru_site_A": 0.47, "Bader_charge_e": 0.75, "moment_muB": 0.0}, "Ru_atom_farthest_off_a_site": {"height_A": 1.4, "neighbours_A": {"O": [1.95, 2.05, 2.06, 2.11], "Ru": [2.32]}, "next_atom_beyond_those_A": 2.76, "Voronoi_volume_A3": 11.7, "from_the_nearest_Ru_site_A": 2.34}, "Sn_to_that_A": 3.3, "host_atoms_well_off_their_sites": 2, "over_the_lowest_form_eV": {"r²SCAN": 0.0}}, {"form": "B", "Sn": {"height_A": 1.27, "neighbours_A": {"O": [1.98, 2.01, 2.16, 2.21], "Ru": [2.45]}, "next_atom_beyond_those_A": 2.85, "Voronoi_volume_A3": 12.6, "from_the_nearest_Ru_site_A": 2.19, "Bader_charge_e": 1.88}, "host_atoms_well_off_their_sites": 2, "over_the_lowest_form_eV": {"r²SCAN": 0.21}}, {"form": "C", "Sn": {"height_A": -0.34, "neighbours_A": {"O": [2.31, 2.36]}, "next_atom_beyond_those_A": 2.68, "Voronoi_volume_A3": 15.1, "from_the_nearest_Ru_site_A": 0.46, "Bader_charge_e": 1.01}, "Ru_atom_farthest_off_a_site": {"height_A": 1.15, "neighbours_A": {"O": [2.01, 2.09, 2.27], "Ru": [2.21]}, "next_atom_beyond_those_A": 2.65, "Voronoi_volume_A3": 12.7, "from_the_nearest_Ru_site_A": 2.05}, "Sn_to_that_A": 2.68, "host_atoms_well_off_their_sites": 2, "over_the_lowest_form_eV": {"r²SCAN": 1.34}}], "lowest_form_over_the_lowest_state_of_Sn_here_eV": {"r²SCAN": 0.68, "PBEsol": 1.07, "RPBE": 1.24}, "main_hops": [{"hop": 1, "between_forms": ["one that isn't listed", "one that isn't listed"], "atoms_that_move_A": [["Ru", 3.04], ["Sn", 1.89], ["Ru", 1.23]], "Sn_at_the_top": {"height_A": 1.1, "neighbours_A": {"O": [1.96, 2.15]}, "next_atom_beyond_those_A": 2.43, "Voronoi_volume_A3": 14.5, "Bader_charge_e": 1.29, "moment_muB": -0.0}, "top_over_the_lowest_form_eV": {"r²SCAN": 3.06}}, {"hop": 2, "between_forms": ["B", "C"], "atoms_that_move_A": [["Ru", 2.92], ["Sn", 2.79]], "Sn_at_the_top": {"height_A": 0.93, "neighbours_A": {"O": [2.01, 2.04]}, "next_atom_beyond_those_A": 2.42, "Voronoi_volume_A3": 14.4, "Bader_charge_e": 1.48}, "top": "A saddle that converged only to 0.14 eV/Å.", "top_over_its_two_ends_eV": {"r²SCAN": [2.87, 1.74]}, "top_over_the_lowest_form_eV": {"r²SCAN": 3.08}}], "lowest_route_along_[2-1-10]": {"hops_in_a_repeat": 9, "repeat_A": {"[2-1-10]": 9.47, "[01-10]": 2.34}, "highest_hop": 2, "migration_barrier_eV": {"r²SCAN": 3.08, "PBEsol": 3.24, "RPBE": 2.81}}, "lowest_route_along_[01-10]": {"hops_in_a_repeat": 9, "repeat_A": {"[2-1-10]": 9.47, "[01-10]": 2.34}, "highest_hop": 2, "migration_barrier_eV": {"r²SCAN": 3.08, "PBEsol": 3.24, "RPBE": 2.81}}}], "result": {"in the perfect crystal": {"carried_in_r²SCAN_by": "Sn in place of Ru, with one Ru vacancy", "activation_energy_eV": {"r²SCAN": 4.78, "PBEsol": 5.06, "RPBE": 4.45}}, "along [2-1-10]": {"carried_in_r²SCAN_by": "Sn in place of Ru, with one Ru vacancy", "activation_energy_eV": {"r²SCAN": 3.06, "PBEsol": 3.41, "RPBE": 2.92}}, "along [01-10]": {"carried_in_r²SCAN_by": "Sn in place of Ru, with one Ru vacancy", "activation_energy_eV": {"r²SCAN": 3.06, "PBEsol": 3.41, "RPBE": 2.92}}, "segregation_energy_eV_negative_if_bound": {"r²SCAN": -1.41, "PBEsol": -1.52, "RPBE": -1.34}, "easiest_top_over_the_lowest_state_in_the_perfect_crystal_eV": {"r²SCAN": 1.65, "PBEsol": 1.89, "RPBE": 1.58}, "easiest_direction_less_the_perfect_crystal_eV": {"r²SCAN": -1.73, "PBEsol": -1.65, "RPBE": -1.52}, "agreement": "The methods agree on the sign. In r²SCAN, PBEsol and RPBE the activation energy is lower along the interface. They span 0.21 eV, or 12% of the largest.", "with_the_segregation_energy_counted": {"about": "That difference plus the segregation energy is the change in the activation energy of the flux of Sn, while it's dilute and in equilibrium with the perfect crystal. A strongly bound one soon fills its sites, and then gains less.", "easiest_direction_less_the_perfect_crystal_eV": {"r²SCAN": -3.13, "PBEsol": -3.17, "RPBE": -2.87}, "agreement": "The methods agree on the sign. In r²SCAN, PBEsol and RPBE that flux has a lower activation energy along the interface. They span 0.30 eV, or 9% of the largest."}, "log10_rates": {"about": "The common logarithm of (kT/h) exp(−E/kT), per second, with that activation energy as E. The prefactor is assumed, and entropies and correlation are left out, so it may be off by a few powers of ten.", "at_100_C": {"easiest direction": {"r²SCAN": -28.4, "PBEsol": -33.2, "RPBE": -26.5, "spread": 6.7}, "perfect crystal": {"r²SCAN": -51.7, "PBEsol": -55.4, "RPBE": -47.2, "spread": 8.2}}, "at_400_C": {"easiest direction": {"r²SCAN": -9.8, "PBEsol": -12.4, "RPBE": -8.7, "spread": 3.7}, "perfect crystal": {"r²SCAN": -22.6, "PBEsol": -24.7, "RPBE": -20.2, "spread": 4.5}}}}, "structures": {"of": "Sn in place of Ru, with one Ru vacancy, at the interface, relaxed in r²SCAN", "cell_A": [[9.4652, 2.342, 0.0], [-6.7608, 7.0261, 0.0], [0.3336, -0.0335, 25.4261]], "interface_at_z_A": 12.71, "symbols": "Si Si Si Si O O O O O O O O Ru Ru Ru Ru Ru Ru Ru Ru Ru Ru Ru Ru Ru O O O O O O O O Si Si Si Si O O O O O O O O Si Si Si Si O O O O O O O O Si Si Si Si O O O O O O O O Si Si Si Si O O O O O O O O Ru Ru Ru Ru Ru Ru Ru Ru Ru Ru Ru Ru Ru Ru Ru Ru Ru Ru Ru Ru Ru Ru Ru Ru Ru Ru Ru Ru Ru Ru Ru Ru Ru Ru Ru Ru Ru Ru Ru Ru Ru Ru Ru Ru Ru Ru Ru Ru Ru Ru Ru Ru Ru Ru Ru Ru Ru Ru Ru Ru Ru Ru Ru Ru Ru Ru Ru Ru Ru Ru Ru Ru Ru Ru Ru Ru Sn", "lowest_form_A": [[6.59, 3.06, 21.91], [3.56, 6.03, 21.89], [2.09, 1.33, 21.9], [-1.09, 5.08, 21.99], [6.25, 1.89, 23.03], [3.45, 4.64, 22.68], [-4.71, 7.05, 22.89], [-0.81, 3.86, 23.06], [-1.66, 6.23, 23.01], [1.81, 2.61, 22.83], [3.22, 7.2, 22.99], [6.55, 4.45, 22.73], [-5.98, 7.07, 24.67], [-0.62, 2.4, 24.72], [-1.95, 4.68, 24.68], [-3.4, 7.06, 24.59], [2.08, 2.41, 24.73], [0.69, 4.68, 24.7], [-0.6, 7.06, 24.65], [4.86, 2.37, 24.68], [3.46, 4.68, 24.66], [2.1, 7.04, 24.68], [7.45, 2.32, 24.74], [6.18, 4.69, 24.66], [4.69, 7.06, 24.67], [-2.16, 7.96, 13.3], [1.6, 4.56, 13.72], [8.93, 2.08, 13.62], [-2.95, 3.7, 13.6], [0.51, 6.92, 13.64], [4.43, 3.62, 13.27], [-4.55, 5.74, 13.7], [-0.9, 2.29, 13.88], [1.01, 5.75, 14.66], [4.63, 2.3, 14.24], [-3.77, 4.65, 14.63], [-0.34, 0.99, 14.65], [6.05, 2.57, 14.96], [2.12, 6.39, 15.64], [1.19, 1.27, 15.07], [-2.78, 5.4, 15.65], [-0.18, 5.15, 15.55], [3.58, 2.03, 15.46], [4.7, 6.0, 15.43], [8.38, 2.92, 16.03], [6.85, 2.58, 16.37], [3.48, 6.22, 16.46], [2.21, 1.66, 16.25], [-1.46, 5.0, 16.51], [-0.07, 8.15, 17.02], [3.4, 4.96, 17.45], [-4.49, 7.5, 17.36], [-1.57, 3.49, 17.04], [-1.36, 6.0, 17.77], [1.76, 2.96, 17.1], [3.77, 7.54, 17.3], [6.39, 3.7, 17.45], [-0.73, 7.39, 18.28], [2.4, 3.95, 18.2], [-5.26, 6.39, 18.27], [-2.28, 2.59, 18.18], [4.85, 1.25, 18.9], [1.18, 4.74, 18.92], [2.82, 9.2, 18.96], [6.08, 5.81, 18.96], [0.4, 7.16, 19.41], [3.23, 3.21, 19.36], [-4.23, 5.88, 19.43], [-1.16, 2.08, 19.23], [1.14, 5.88, 20.06], [4.29, 2.22, 20.05], [-3.56, 4.58, 20.12], [-0.42, 0.91, 20.05], [5.49, 3.05, 20.73], [2.62, 6.21, 20.57], [0.93, 1.41, 20.78], [-2.1, 4.9, 20.76], [0.35, 5.43, 21.39], [3.53, 1.35, 21.18], [5.03, 6.36, 21.33], [8.02, 2.72, 21.2], [8.52, 3.17, 1.3], [-2.32, 3.17, 1.3], [-3.66, 5.53, 1.27], [1.76, 0.83, 1.29], [0.4, 3.17, 1.32], [-0.96, 5.53, 1.29], [-2.3, 7.85, 1.28], [3.12, 3.17, 1.3], [1.75, 5.51, 1.28], [0.4, 7.86, 1.33], [5.81, 3.19, 1.32], [4.46, 5.52, 1.28], [3.09, 7.86, 1.31], [-6.36, 7.08, 3.44], [-0.95, 2.38, 3.45], [-2.31, 4.73, 3.42], [-3.65, 7.08, 3.43], [1.77, 2.39, 3.45], [0.41, 4.74, 3.43], [-0.95, 7.07, 3.44], [4.46, 2.38, 3.44], [3.11, 4.73, 3.44], [1.75, 7.06, 3.44], [7.17, 2.4, 3.45], [5.8, 4.74, 3.44], [4.46, 7.07, 3.43], [8.52, 3.15, 5.59], [-2.3, 3.16, 5.57], [-3.65, 5.5, 5.58], [1.77, 0.81, 5.6], [0.41, 3.16, 5.58], [-0.95, 5.5, 5.57], [-2.29, 7.84, 5.59], [3.12, 3.16, 5.58], [1.76, 5.5, 5.6], [0.41, 7.84, 5.6], [5.82, 3.16, 5.59], [4.47, 5.5, 5.6], [3.11, 7.83, 5.59], [0.41, 0.02, 7.71], [-0.95, 2.36, 7.7], [-2.28, 4.71, 7.72], [-3.61, 7.05, 7.72], [1.76, 2.37, 7.72], [0.4, 4.72, 7.7], [-0.96, 7.06, 7.73], [4.49, 2.36, 7.73], [3.12, 4.72, 7.73], [1.76, 7.04, 7.73], [7.17, 2.37, 7.74], [5.81, 4.69, 7.73], [4.48, 7.04, 7.74], [8.54, 3.16, 9.84], [-2.3, 3.12, 9.83], [-3.63, 5.5, 9.86], [1.82, 0.76, 9.79], [0.4, 3.14, 9.79], [-0.95, 5.5, 9.87], [-2.31, 7.85, 9.89], [3.15, 3.16, 9.8], [1.79, 5.45, 9.86], [0.39, 7.81, 9.88], [5.8, 3.09, 9.91], [4.46, 5.42, 9.92], [3.12, 7.79, 9.8], [-6.4, 6.96, 11.82], [-0.94, 2.35, 11.91], [-2.33, 4.57, 11.86], [-3.62, 6.93, 12.07], [0.42, 4.71, 11.86], [-0.84, 7.0, 12.02], [3.04, 4.68, 12.09], [1.76, 7.01, 11.86], [7.3, 2.37, 11.91], [5.86, 4.7, 12.0], [4.46, 7.12, 11.87], [1.83, 2.26, 12.08]], "top_of_the_easiest_route_A": [[6.59, 3.06, 21.91], [3.56, 6.03, 21.89], [2.09, 1.33, 21.9], [-1.09, 5.08, 21.99], [6.25, 1.89, 23.03], [3.45, 4.64, 22.68], [-4.71, 7.05, 22.89], [-0.81, 3.86, 23.06], [-1.66, 6.23, 23.01], [1.81, 2.61, 22.83], [3.22, 7.2, 22.99], [6.55, 4.45, 22.73], [-5.98, 7.07, 24.67], [-0.62, 2.4, 24.72], [-1.95, 4.68, 24.68], [-3.4, 7.06, 24.59], [2.08, 2.41, 24.73], [0.69, 4.68, 24.7], [-0.6, 7.06, 24.65], [4.86, 2.37, 24.68], [3.46, 4.68, 24.66], [2.1, 7.04, 24.68], [7.45, 2.32, 24.74], [6.18, 4.69, 24.66], [4.69, 7.06, 24.67], [-2.18, 8.01, 13.78], [1.5, 4.57, 13.58], [9.13, 2.38, 13.13], [-3.15, 3.63, 13.53], [0.55, 6.99, 13.64], [3.86, 3.4, 13.6], [-4.72, 5.64, 14.02], [-0.92, 2.4, 13.91], [1.08, 5.78, 14.6], [4.39, 2.32, 14.71], [-3.78, 4.52, 14.74], [-0.34, 1.01, 14.48], [5.8, 2.86, 15.24], [2.35, 6.34, 15.41], [1.16, 1.29, 15.06], [-2.58, 5.28, 15.52], [0.02, 5.18, 15.65], [3.48, 1.89, 15.97], [4.9, 5.91, 15.76], [8.34, 2.69, 15.72], [6.88, 2.58, 16.4], [3.47, 6.0, 16.51], [2.0, 1.44, 16.43], [-1.33, 4.98, 16.49], [-0.08, 8.12, 16.99], [3.17, 4.57, 17.18], [-4.77, 7.08, 17.24], [-1.42, 3.48, 17.07], [-1.38, 6.0, 17.74], [1.48, 2.59, 17.45], [3.48, 7.12, 17.65], [6.69, 3.64, 17.6], [-0.75, 7.39, 18.26], [2.27, 3.77, 18.24], [-5.46, 6.13, 18.36], [-2.14, 2.63, 18.25], [4.83, 1.25, 18.89], [1.17, 4.72, 18.93], [2.67, 9.15, 18.99], [6.15, 5.82, 18.94], [0.38, 7.14, 19.4], [3.23, 3.22, 19.41], [-4.34, 5.81, 19.48], [-1.06, 2.2, 19.36], [1.14, 5.88, 20.06], [4.29, 2.21, 20.06], [-3.56, 4.55, 20.13], [-0.41, 0.91, 20.09], [5.51, 3.04, 20.71], [2.62, 6.23, 20.58], [0.98, 1.34, 20.74], [-2.12, 4.92, 20.76], [0.34, 5.43, 21.38], [3.55, 1.35, 21.2], [5.04, 6.29, 21.34], [8.04, 2.73, 21.24], [8.52, 3.17, 1.3], [-2.32, 3.18, 1.3], [-3.66, 5.54, 1.26], [1.76, 0.83, 1.28], [0.4, 3.17, 1.32], [-0.96, 5.54, 1.29], [-2.3, 7.86, 1.28], [3.11, 3.18, 1.3], [1.75, 5.52, 1.28], [0.4, 7.86, 1.33], [5.81, 3.2, 1.32], [4.46, 5.52, 1.28], [3.09, 7.87, 1.31], [-6.36, 7.09, 3.44], [-0.95, 2.4, 3.44], [-2.32, 4.75, 3.42], [-3.65, 7.08, 3.43], [1.76, 2.4, 3.44], [0.41, 4.75, 3.43], [-0.95, 7.08, 3.43], [4.45, 2.4, 3.42], [3.1, 4.74, 3.44], [1.75, 7.08, 3.43], [7.17, 2.41, 3.44], [5.8, 4.75, 3.43], [4.45, 7.08, 3.42], [8.51, 3.18, 5.58], [-2.31, 3.18, 5.56], [-3.66, 5.51, 5.56], [1.76, 0.84, 5.57], [0.4, 3.18, 5.59], [-0.95, 5.53, 5.58], [-2.3, 7.87, 5.58], [3.1, 3.18, 5.58], [1.75, 5.52, 5.59], [0.4, 7.86, 5.58], [5.8, 3.18, 5.58], [4.45, 5.52, 5.58], [3.1, 7.86, 5.59], [0.39, 0.05, 7.69], [-0.95, 2.4, 7.71], [-2.31, 4.74, 7.7], [-3.63, 7.06, 7.66], [1.76, 2.4, 7.72], [0.4, 4.74, 7.71], [-0.95, 7.09, 7.71], [4.45, 2.4, 7.72], [3.1, 4.72, 7.74], [1.76, 7.08, 7.72], [7.17, 2.4, 7.71], [5.8, 4.74, 7.7], [4.45, 7.08, 7.7], [8.52, 3.21, 9.86], [-2.33, 3.2, 9.8], [-3.68, 5.54, 9.81], [1.79, 0.79, 9.7], [0.39, 3.17, 9.85], [-0.97, 5.54, 9.83], [-2.32, 7.84, 9.85], [3.1, 3.17, 9.9], [1.78, 5.51, 9.86], [0.42, 7.87, 9.84], [5.83, 3.18, 9.84], [4.42, 5.48, 9.84], [3.11, 7.88, 9.85], [-5.77, 8.22, 11.83], [-1.05, 2.51, 11.93], [-2.33, 4.71, 11.87], [0.4, 4.74, 11.83], [-0.85, 7.07, 11.89], [4.62, 2.39, 11.93], [3.05, 4.8, 12.15], [1.72, 7.08, 11.88], [7.22, 2.4, 11.91], [5.78, 4.83, 11.86], [4.36, 7.03, 11.87], [-3.66, 6.95, 12.66]]}, "notes_on_the_results": {"doubts": ["For Sn in place of Ru, with one Ru vacancy, at the interface: the host can rebuild around it into a structure that is 0.09 eV lower in r²SCAN, at the relaxations' settings. That was set aside, so its forms here are only metastable, and a route through rebuilt ones might have a lower top."]}, "run_times": ["search for forms and paths on the learned potential PET-MAD, 33 runs (95 to 160 atoms): 2 to 3,910 s each on 8 vCPUs (AMD EPYC, Intel Xeon).", "search for forms and paths on the learned potential PET-MAD, 2 runs (158 to 160 atoms): 7,224 to 9,794 s each on 16 vCPUs (AMD EPYC, Intel Xeon).", "force constants on the learned potential PET-MAD, from which DFT's optimiser starts, 32 runs (158 to 160 atoms): 41 to 443 s each on 8 vCPUs (AMD EPYC, Intel Xeon).", "r²SCAN relaxations of forms, paths and saddles in the DFT code, 42 runs (158 to 160 atoms): 13 to 778 s each on one H100.", "r²SCAN single point, with a search for lower electronic states, in the DFT code, 19 runs (96 to 160 atoms): 35 to 101 s each on one H100.", "PBEsol stresses of the perfect crystal, for its lattice, in the DFT code (2 atoms): 13 s on 16 vCPUs (AMD EPYC).", "PBEsol single point, with a search for lower electronic states, in the DFT code, 8 runs (158 to 160 atoms): 25 to 47 s each on one H100.", "RPBE stresses of the perfect crystal, for its lattice, in the DFT code (2 atoms): 13 s on 16 vCPUs (AMD EPYC).", "RPBE single point, with a search for lower electronic states, in the DFT code, 8 runs (158 to 160 atoms): 28 to 41 s each on one H100.", "PBEsol single point, with a search for lower electronic states, in the DFT code (159 atoms): 32 s on one H200.", "RPBE single point, with a search for lower electronic states, in the DFT code (159 atoms): 28 s on one H200.", "r²SCAN relaxations of forms, paths and saddles in the DFT code, 7 runs (95 to 96 atoms): 287 to 1,066 s each on 8 vCPUs (AMD EPYC 9755).", "PBEsol single point, with a search for lower electronic states, in the DFT code, 5 runs (95 to 96 atoms): 311 to 796 s each on 8 vCPUs (AMD EPYC, AMD EPYC 9755).", "RPBE single point, with a search for lower electronic states, in the DFT code, 5 runs (95 to 96 atoms): 413 to 881 s each on 8 vCPUs (AMD EPYC, AMD EPYC 9755).", "r²SCAN single point, with a search for lower electronic states, in the DFT code, 5 runs (95 atoms): 1,351 to 1,630 s each on 8 vCPUs (AMD EPYC 9755).", "r²SCAN single point, with a search for lower electronic states, in the DFT code (96 atoms): 357 s on 16 vCPUs (AMD EPYC)."]}